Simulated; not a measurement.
{"formula": "Bi2S3", "space_group": "Pnma", "property": "the optical frequencies, with the atoms that move in each", "method": {"name": "lattice dynamics at Γ, starting from the crystal as relaxed in PBE0", "program": "our DFT code", "run_in": "PBE0", "as_run": ["Our DFT code calculated the vibrations at Γ by perturbation theory in PBE0, for the relaxed crystal. The force constants come from a coarser k-mesh than usual, and are corrected by the change that r²SCAN shows between the two."], "in_general": "The harmonic frequencies at the zone centre of the primitive cell are calculated in the ground state's own method and magnetic order, for a metal or an insulator. They leave out the longitudinal shift, anharmonicity and the rest of the zone, so they can't show that a crystal is stable. Against 15 or more crystals' measurements, r²SCAN's and HSE06's highest frequency was typically 2 or 3% off, more if soft. Our DFT code gives the force constants, or VASP the forces on displaced atoms, from which our own scripts take them. The scripts impose the crystal's symmetry and the acoustic sum rule, and find the modes."}, "notes": ["Our DFT code calculated the vibrations at Γ by perturbation theory in PBE0, for the relaxed crystal. The force constants come from a coarser k-mesh than usual, and are corrected by the change that r²SCAN shows between the two."], "caution": "Some of these results are doubtful; see the notes after them.", "structure": {"cell": {"a": 11.72, "b": 3.978, "c": 11.192}, "sites": [["Bi", "4c", 0.0239, 0.25, 0.1739], ["Bi", "4c", 0.3469, 0.25, 0.9673], ["S", "4c", 0.0467, 0.25, 0.6279], ["S", "4c", 0.2087, 0.25, 0.3107], ["S", "4c", 0.3779, 0.25, 0.5566]], "relaxed_in": "PBE0", "starting_structure": "a measured one from the Crystallography Open Database"}, "values": {"lowest_optical_vibration_at_Γ_in_cm⁻¹": 11, "highest_vibration_at_Γ_without_the_longitudinal_shift_in_cm⁻¹": 317}, "notes_on_the_results": {"notes": ["Optical vibrations at Γ in cm⁻¹, each with the element that has the largest share of its kinetic energy: 11 (85% Bi), 28 (90% Bi), 31 (98% Bi), 32 (92% Bi), 33 (98% Bi), 36 (83% Bi), 40 (94% Bi), 42 (94% Bi), 44 (95% Bi), 48 (95% Bi), 49 (95% Bi), 49 (88% Bi), 54 (87% Bi), 60 (91% Bi), 74 (74% Bi), 76 (87% Bi), 77 (72% Bi), 77 (91% Bi), 87 (90% Bi), 97 (93% Bi), 101 (82% S), 102 (91% Bi), 111 (86% S), 113 (70% S), 123 (81% S), 165 (98% S), 166 (98% S), 172 (99% S), 179 (99% S), 185 (96% S), 188 (97% S), 193 (88% S), 196 (84% S), 202 (96% S), 207 (96% S), 208 (96% S), 213 (96% S), 218 (98% S), 220 (98% S), 229 (98% S), 231 (98% S), 235 (89% S), 236 (87% S), 241 (93% S), 246 (96% S), 250 (92% S), 252 (98% S), 253 (90% S), 271 (92% S), 280 (96% S), 284 (94% S), 285 (92% S), 289 (92% S), 291 (90% S), 297 (93% S), 302 (90% S), 317 (89% S). In a polar crystal these are the transverse frequencies.", "The lowest frequency is too near zero to tell whether the crystal would distort, since for such a vibration a real one under 20 cm⁻¹ can't be told from an imaginary one.", "Each element's frequency in cm⁻¹, if one of its atoms moved in every primitive cell, all in step, with the other atoms held, as a root mean square over sites and directions: Bi 91 and S 220. That leaves out the forces between an atom and its own copies, the nearest 4.0 Å away, so an atom that moved alone could be far faster. The root mean square of all the frequencies at Γ, with the three acoustic ones as zero, is 180 cm⁻¹."], "on_the_method": {"caveats": ["The lowest frequency is too near zero to tell whether the crystal would distort, since for such a vibration a real one under 20 cm⁻¹ can't be told from an imaginary one."]}}, "run_times": {"this_calculation": ["Our DFT code, PBE0 DFPT Γ-point phonons with their ground state (20 atoms, 6 k-points): 30 min on 16 vCPUs (AMD EPYC).", "Our DFT code, r²SCAN DFPT Γ-point phonons with their ground state, 2 runs (20 atoms): 2.2 min (6 k-points) and 25 min (32 k-points) on 16 vCPUs (Intel Xeon).", "Together these used 15 vCPU-hours."]}}